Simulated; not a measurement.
{"formula": "Pt3Ge2", "space_group": "Cmcm", "property": "vacancy", "of": {"defect": "Ge vacancy", "site": ["Ge", "4a", 0, 0, 0], "charge": 0}, "method": {"name": "r²SCAN supercell, relaxed in a fixed cell", "program": "dft", "known_error": "In 25 pure metals the vacancy's energy was 0.3 eV from the measured one on average and up to 1.1 eV off; no alloy or metallic compound was checked, and of magnetic compounds only two oxides, whose O vacancies were 0.3 and 0.9 eV too high."}, "notes": ["It is in a supercell of 60 atoms that repeats every 10.4 Å.", "In the compound the chemical potential of Ge is at most its element's, and wherever it is lower, the vacancy costs less by as much.", "An element's sites are numbered in the order in which the structure lists them.", "The values leave out spin–orbit coupling.", "The remaining notes are on the crystal's structure and ground state.", "A measured crystal that otherwise matches it is reported with a distortion to a lower symmetry, which the calculated one lacks."], "values": {"formation_energy_with_its_atom_put_in_its_element_eV": 1.33, "the_same_with_no_atom_moved_eV": 1.51, "element_as": "Ge (space group Fd-3m)", "change_of_net_moment_muB": 0.0}, "structure": {"cell": {"a": 3.478, "b": 12.236, "c": 7.606}, "sites": [["Pt", "4c", 0, 0.4653, 0.25], ["Pt", "8f", 0, 0.34, 0.5585], ["Ge", "4a", 0, 0, 0], ["Ge", "4c", 0, 0.2566, 0.25]], "relaxed_in": "r²SCAN", "starting_structure": "a calculated one from the Materials Project"}, "ground_state": {"method": "r²SCAN", "program": "dft", "energy_above_hull_meV_per_atom": 10, "magnetic_order": "none"}, "notes_on_the_results": {"notes": ["Of the sites that DFT relaxed, the cheapest is Ge1.", "Relaxing moves the nearest atoms: 8 Pt by 0.04 Å inwards.", "A learned potential (PET-OMat) gave DFT its first guesses, and found no other low minimum by pushing the atoms around this vacancy. Also relaxed: Ge2, 1.03 eV higher (its largest move is Ge's 0.10 Å). That comparison is only on the relaxation's coarser k-points."]}, "run_times": {"this_property": ["The learned potential PET-OMat, relaxations of a supercell with a vacancy (59 atoms, 2 defect positions): 53 s on 16 vCPUs (AMD EPYC).", "r²SCAN relaxation in a fixed cell, 3 runs (3×3×3 k-mesh): from 53 s (59 atoms, 4 steps) to 88 s (59 atoms, 5 steps) on 16 vCPUs (AMD EPYC), summing to 3.4 min.", "r²SCAN single point, 8 runs: from 12 s (10 atoms, 864 k-points) to 2.2 min (59 atoms, 144 k-points) on 16 vCPUs (AMD EPYC), summing to 10 min.", "r²SCAN single point (10 atoms, 162 k-points): 15 s on 4 vCPUs (AMD EPYC).", "Together these used 3.9 vCPU-hours.", "Its runs, timed or not, include those on the perfect crystal, but not any shared ones behind its element's energy."]}}